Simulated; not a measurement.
{"formula": "Zr2IrCu", "space_group": "P2_1/m", "property": "Mössbauer parameters", "of": {"nucleus": "193Ir"}, "method": {"name": "r²SCAN", "program": "dft", "known_error": "These runs use's own PAW data, which differ from the ground state's."}, "notes": ["Spin–orbit coupling is left out, which can move the gradients at and beside Ir. In our tests it moved some heavy elements' by next to nothing, and Bi's in Bi₂Se₃ by over half."], "structure": {"cell": {"a": 5.286, "b": 4.23, "c": 6.677, "beta": 105.03}, "sites": [["Zr", "2e", 0.215, 0.25, 0.4352], ["Zr", "2e", 0.2247, 0.25, 0.9446], ["Ir", "2e", 0.675, 0.25, 0.7842], ["Cu", "2e", 0.6662, 0.25, 0.2923]], "relaxed_in": "r²SCAN", "starting_structure": "a calculated one from the Alexandria database"}, "values": {"sites": {"Ir": {"isomer_shift_mm_per_s": 2.42, "quadrupole_splitting_mm_per_s": 4.51, "Vzz_1e21_V_per_m2": 28.2, "asymmetry": 0.48, "Vzz_axis": "along c"}}}, "ground_state": {"method": "r²SCAN", "program": "dft", "energy_above_hull_meV_per_atom": 0, "magnetic_order": "none"}, "notes_on_the_results": {"notes": ["The parameters are for atoms at rest. Velocities are for the γ ray of 73 keV. The splitting has the sign of eQVzz, for the ground level's tabulated quadrupole moment Q of +751 mb (Stone, IAEA, INDC(NDS)-0833, 2021).", "By Löwdin's projections in the DFT code, Ir's d orbitals hold 8.02 electrons, and dxy + dx²−y² − (dxz + dyz)/2 − dz² is −0.03, with z along the axis of Vzz. These counts move charge from anions to cations, so they compare only between sites with like neighbours, and to about 0.03 electron. A positive imbalance makes Vzz more positive, but uneven p orbitals, which aren't counted, often outweigh it.", "The isomer shift is against Ir metal, from the density at the nucleus by a straight line that is fitted to the measured shifts of 7 sites. So few sites make the known error itself unsure, and five of them are complex ions, which we calculated in salts of our own choice."]}, "run_times": {"this_property": ["r²SCAN single point with electric field gradients (8 atoms, 2,704 k-points): 65 s on 16 vCPUs (Intel Xeon).", "r²SCAN single point with electric field gradients on a coarser k-mesh as a check (8 atoms, 1,260 k-points): 41 s on 4 vCPUs (AMD EPYC).", "r²SCAN single point (8 atoms, 616 k-points): 19 s on 16 vCPUs (AMD EPYC).", "Together these used 25 vCPU-minutes."]}}